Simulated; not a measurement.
{"formula": "VRuAs", "space_group": "F-43m", "property": "point defect", "of": {"defect": "Sn on As's site"}, "method": {"name": "HSE06 supercell at one k-point, with the atoms held where r²SCAN left them after a search in PBEsol, and corrected for its size", "program": "VASP 6.6.1, with our DFT code for the band gap and the permittivities, and pydefect 0.10.1 for the correction"}, "notes": ["Charges from +1 to −1 were calculated, in a supercell of 48 atoms whose images lie 10.0 Å apart. There, at one mean-value k-point, away from Γ, VASP relaxed eight defect structures with PBEsol, and then, with r²SCAN, the best at each charge that the defect held. A relaxation stops, often at its first step in the second functional, once it is predicted to gain under 4 meV more in the first or 8 meV in the second, and that gain is counted. One that runs out of steps may have up to 50 meV left. The size correction (after Kumagai and Oba) uses a static permittivity of 45.", "Only the nearest neighbours are listed, so longer bonds may be left out."], "caution": "Some of these results are doubtful; see the notes after them.", "values": {"host_band_gap_eV": 1.16}, "structure": {"cell": {"a": 5.75}, "sites": [["V", "4a", 0, 0, 0], ["Ru", "4c", 0.25, 0.25, 0.25], ["As", "4b", 0.5, 0.5, 0.5]], "relaxed_in": "r²SCAN", "starting_structure": "a calculated one from the Open Quantum Materials Database"}, "ground_state": {"method": "r²SCAN", "program": "our DFT code", "energy_above_hull_meV_per_atom": 0, "magnetic_order": "none"}, "notes_on_the_results": {"notes": ["VASP then ran HSE06 on two of the defect's structures and on the perfect cell, with the atoms held. Those are the states that were stable in r²SCAN or might become so, and the hybrid hasn't tested any other charge. The valence-band top is the perfect cell's highest level, moved by r²SCAN's step from its k-point to the true top, and the gap of 1.2 eV is HSE06's by our DFT code.", "In a hybrid, at least one of this crystal's defects came out stable throughout the gap with its spin spread over many atoms. So the host's own atoms probably take moments in any cell that has spin, which then lies far too low beside those that were run without it. No charge or level here is settled.", "A carrier is widely spread in the hybrid. In so small a cell its exchange with itself and the size correction then make its level too deep, so that isn't settled. In our tests such acceptors came out 0.15 to 0.35 eV deeper than measured.", "As the Fermi level rises through the gap, the defect's charge seems to go from 0 to −1. (0/−1) isn't settled, and came out 0.07 eV above the valence-band top and 1.09 eV below the conduction-band bottom. No positive state was found to be stable in the gap.", "Counting from the valence-band top, the study from r²SCAN's energies, in the same gap, has (0/−1) shallow, under 0.01 eV from the valence-band top by a hydrogen-like model.", "At a charge of −1, it has 4 Ru at 2.60 Å and 6 V at 2.91 Å, where As had 4 Ru at 2.49 Å and 6 V at 2.87 Å. At a charge of 0, with one unpaired electron and 38% of the atoms' spin on two V, it has 4 Ru at 2.60 Å and 6 V at 2.91 Å, where As had 4 Ru at 2.49 Å and 6 V at 2.87 Å.", "At a charge of 0 a carrier has a wide orbital, which in so small a cell gains up to 0.17 eV too much by exchange with itself, so it may be bound that much less.", "The remaining notes are on the crystal's structure and ground state.", "Learned potentials relaxed some other structures of this formula and put them higher, and DFT didn't calculate them, so one may still be lower.", "In r²SCAN, a gap as narrow as this crystal's is often half the real one, or less."], "on_the_method": {"known_error": "Only two deep acceptors' levels were checked, which were 0.06 and 0.13 eV deeper than measured."}}, "run_times": {"this_property": ["Our DFT code, r²SCAN single point (3 atoms, 6×6×6 k-mesh): 5 s on 4 vCPUs (AMD EPYC).", "Our DFT code, HSE06 single point with band energies (3 atoms, 7×7×7 k-mesh, bands at 7 k-points): 45 s on 16 vCPUs (AMD EPYC).", "Our DFT code, r²SCAN single point with band energies (3 atoms, 7×7×7 k-mesh, bands at 4 k-points): 5 s on 4 vCPUs (AMD EPYC).", "Our DFT code, r²SCAN DFPT Γ-point phonons, permittivity and Born charges with their ground state (3 atoms, 8×8×8 k-mesh, further k-points of its own for the field's response): 19 s on 4 vCPUs (AMD EPYC).", "pydefect, finite-size charge corrections, 8 runs: 2 s each on 4 vCPUs (AMD EPYC), summing to 16 s.", "Its runs, timed or not, include those on the perfect crystal, and the semilocal search for the defect's structures."]}}